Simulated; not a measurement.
{"property": "capture of carriers at a defect's level", "host": "bixbyite In₂O₃", "formula": "In2O3", "space_group": "Ia-3", "defect": "Co on a site of In", "symbol": "Co_In", "level": "(+1/0)", "lies_on": "site 1 of In's 2 kinds (6 O at a mean 2.18 Å in the crystal)", "method": "Every value is calculated by DFT, and not measured, in our plane-wave PAW DFT code. Each is under its method's name: the screened hybrid HSE06; DD-r²SCAN, which is r²SCAN with a share of 1/ε∞ = 0.232 of unscreened exact exchange; the middle-range hybrid HISS; or plain r²SCAN, whose gap is too narrow. The cell has 160 sites, on r²SCAN's lattice, with one mean-value k-point and smooth cutoffs centred on 510 eV (HSE06 and HISS) and 540 eV (DD-r²SCAN and r²SCAN). Each charge's start came from a search of many sites, shapes and spins in r²SCAN and HSE06. HSE06 relaxed those starts. To find two states that a downhill path joins, one charge's structure is then given the other charge and relaxed. Each method relaxed both states at those spins, and followed each along the line through the minima, with closed shells kept unpolarised. Lower electronic states were searched for at both minima's structures, and not at the other points. The points take a looser SCF tolerance than the default, which moved a test's energy by under 0.2 meV. Where the carrier leaves its orbital on the defect, the difference of the two curves is extended as a straight line. Levels have Kumagai and Oba's correction (Phys. Rev. B 89, 195205), and count from that method's own band edges. The ions beyond the cell are added, as a second vibration that a point charge displaces, to the relaxation energies, Huang–Rhys factors, light, barriers and cross-sections. Cross-sections follow Alkauskas, Yan and Van de Walle (Phys. Rev. B 90, 075202), on each method's anharmonic curves. All take HSE06's electron–phonon coupling with the bands within 26 meV of the edge, uncorrected for the cell's charge, and a point charge's Sommerfeld factor at HSE06's harmonic mean mass. That analysis is by our own code. There is no spin–orbit coupling, dispersion term, vibrational entropy or narrowing of the gap by vibrations.", "lab_check": {"result": "This kind missed most of the marks that were set before it was compared with measurements. Only its levels passed. The figures are HSE06's, mostly for Si, Ge and GaN, and no gate oxide or silicon nitride was checked.", "levels": "Passed in HSE06 and DD-r²SCAN, and missed in the other two. 55 of 57 were found, and missed by 0.13 eV on average (10% of the gap), and by up to 0.67. DD-r²SCAN's missed by 0.13, HISS's by 0.18 and r²SCAN's by 0.28. Differences within a host missed by 0.14 eV, which is 90% of their mean size, though those over 0.2 eV had the right sign in 93% of pairs. The only three in oxides (Ga₂O₃ and ZnO) were all about 0.4 eV too shallow (34 to 71% of their depth). HSE06's gaps of GaN and AlN are 8% too narrow, and the other hybrids' 5 to 16% too wide. Oxides' gaps may be further off.", "relaxation_energies": "Missed. 20 were too large by 0.17 eV on average (53% of the measured mean), as an offset and not a factor, and the other hybrids' were larger still. In GaN about 0.07 eV of that comes from how the measured ones are defined. Changes within a host were good to 28%, and those over 0.1 eV had the right sign in 96% of pairs. Ten phonon energies were 37% too low, largely as they leave out the ions beyond the cell.", "light": "Missed. All 16 energies were too low, by 0.45 eV on average (17%; DD-r²SCAN's missed by 12% and HISS's by 11%) and by up to 1.3 in ZnO, though changes over 0.2 eV within a host all had the right sign. Ten widths in GaN were within 11% on average, but their order was unreliable.", "cross_sections": "Missed badly. 30 of 44 got a value. The 16 that release under three times their relaxation energy were off by a median factor of 10, and by up to 10⁵. The other 14 were off by a median factor of about 6,000, and by up to 10¹⁰ or more, nearly all too low, as were all 7 at attractive centres.", "barriers": "Missed. The cross-sections' own had a value for only 11, which missed by 0.02 eV on average, or as much as their size. Of the 16 classical barriers on the curves, 8 were under 0.1 eV, and the rest were 0.12 to 2.3 eV. So a high barrier or a small cross-section here doesn't show that the real capture is slow."}, "known_error": "A random sample, of 69 levels of 25 defects, was repeated in HSE06 in a cell about twice as large, at one k-point. In gaps over 2 eV the levels moved by 0.3% of the gap on average, the relaxation energies by 1.5% of their mean and the barriers by 5% of theirs. In narrower gaps those were 1.3%, 7% and 27%, the last mostly in a few cases. Cross-sections typically moved under twofold, but at worst by over 10⁵ (in Ge). By the later, fuller set of those repeats, about one in nine distances between the minima, and one in seven Huang–Rhys factors, moved by 10% or more. Searching 26 crossings in all coordinates changed their barriers by about 20% of their mean, and lowered 5 by over 0.1 eV. In a small cell, VASP's HSE06 repeated 172 sums of the two relaxation energies to 0.3% of their mean in the wider gaps, and to 0.5% in the narrower. In one more it ended in another electronic state, and was 55% higher. A barrier that rests on an extended curve is rough. Searching 47 defects again, with three times the random moves, found a state that was over 0.1 eV lower at 5 of their 154 stable charges (3%), all in oxides.", "definitions": "Q is the mass-weighted distance along the straight line from the higher charge's minimum (x = 0) to the lower's (x = 1). A charge's relaxation energy is its energy at the other's structure above its own minimum. Its phonon energy is from the cell's curvature along Q about that minimum, and its Huang–Rhys factor counts the phonons in its relaxation. A barrier on the curves is the least classical energy at which the two states meet, with the carrier at its band's edge. Tunnelling or a crossing off the line can make a real activation energy far lower, and a repulsive centre's field adds to it. Marcus's is (released − λ)²/4λ, for the mean relaxation energy λ, where the two are within twofold. A capture is inverted if it releases more than the final charge's relaxation energy. Light's energies are vertical ones, between the level and that band's edge. They're given where they lie in the gap and both charges keep the carrier on the defect, and don't show that it glows. A width is at half height, for a Gaussian. It takes one vibration along the line for all those in the cell, and so is narrower than they would give wherever soft and stiff ones both take part. A cross-section is for direct capture by many phonons alone, into one final structure, and is the coefficient over √(3kT/m), with the density-of-states mass. It leaves out capture through excited or hydrogen-like states, other vibrations, Auger capture and light, so a real one can be far larger. The carrier is taken to be in its band, though many oxides trap holes by themselves. A host's atom between the sites, with an empty site beside it, has sometimes just swung aside by about 1 Å, with its bonds whole. A small v is a vacancy.", "notes_with_values_in_HSE06_unless_they_name_another_method": ["In this host HSE06 traps a hole with no defect, about 0.12 eV from its band's edge. So a defect binds one only by as much as its level is deeper than that.", "Some of these results are doubtful; see the notes after them."], "band_gap_eV": {"HSE06": 2.6, "DD-r²SCAN": 3.52, "HISS": 3.55, "r²SCAN": 1.67}, "level_above_valence_band_eV": {"HSE06": 1.19, "DD-r²SCAN": 1.43, "HISS": 1.26, "r²SCAN": 1.17}, "distance_between_the_minima_u½Å": {"HSE06": 2.28, "DD-r²SCAN": 2.24, "HISS": 2.43, "r²SCAN": 2.14}, "longest_move_of_an_atom_Å": {"HSE06": 0.26, "DD-r²SCAN": 0.26, "HISS": 0.28, "r²SCAN": 0.24}, "part_of_each_relaxation_energy_from_ions_beyond_the_cell_eV": 0.22, "states": [{"charge": 1, "net_spin_μB": 1, "structure_in_HSE06": "One Co lies on a 6-fold site of In, with 6 O at 1.94 Å.", "relaxation_energy_eV": {"HSE06": 0.94, "DD-r²SCAN": 0.9, "HISS": 1.0, "r²SCAN": 0.87}, "phonon_energy_meV": {"HSE06": 39, "DD-r²SCAN": 39, "HISS": 39, "r²SCAN": 38}, "Huang_Rhys_factor": {"HSE06": 22.0, "DD-r²SCAN": 21.0, "HISS": 23.0, "r²SCAN": 20.0}}, {"charge": 0, "net_spin_μB": 2, "structure_in_HSE06": "One Co lies on a 6-fold site of In, with 6 O at 1.97 to 2.19 Å.", "relaxation_energy_eV": {"HSE06": 1.04, "DD-r²SCAN": 1.08, "HISS": 1.15, "r²SCAN": 0.91}, "phonon_energy_meV": {"HSE06": 35, "DD-r²SCAN": 36, "HISS": 34, "r²SCAN": 34}, "Huang_Rhys_factor": {"HSE06": 27.0, "DD-r²SCAN": 27.0, "HISS": 30.0, "r²SCAN": 23.0}}], "electron_capture": {"reaction": "Co_In(+1) + e⁻ → Co_In(0)", "centre": "attractive", "energy_released_eV": {"HSE06": 1.41, "DD-r²SCAN": 2.09, "HISS": 2.29, "r²SCAN": 0.5}, "barrier_rests_on_an_extended_curve_in": "HSE06, DD-r²SCAN and HISS", "barrier_on_the_curves_eV": {"HSE06": 0.04, "r²SCAN": 0.05}, "Marcus's_barrier_eV": {"HSE06": 0.05, "DD-r²SCAN": 0.31, "HISS": 0.34, "r²SCAN": 0.04}, "emitted_light_eV": {"HSE06": 0.37, "DD-r²SCAN": 1.01, "HISS": 1.14}, "its_width_at_0_K_eV": {"DD-r²SCAN": 0.51, "HISS": 0.51}, "absorbed_light_that_frees_the_carrier_eV": {"HSE06": 2.35, "DD-r²SCAN": 2.99, "HISS": 3.28, "r²SCAN": 1.36}, "doubts_on_the_cross_section": "With the coupling at Co_In(+1) instead, HSE06 gives 2.7e-17 cm². An attractive centre often captures much faster through its hydrogen-like states.", "direct_multiphonon_cross_section_at_300_K_cm²": {"HSE06": 5.3e-15, "DD-r²SCAN": 2e-17, "HISS": 4.7e-18, "r²SCAN": 1.6e-15}, "its_range_among_the_hybrids_in_decades": 3.1, "in_HSE06": {"coupling_eV_per_u½Å": 0.016, "coupling_taken_at": "Co_In(0)", "Sommerfeld_factor_at_300_K": 7.3, "coefficient_at_300_K_cm³_per_s": 1.3e-07, "cross_section_cm²": {"150 K": 8.5e-15, "450 K": 4.1e-15}, "its_activation_energy_near_300_K_eV": -0.02}}, "hole_capture": {"reaction": "Co_In(0) + h⁺ → Co_In(+1)", "centre": "neutral", "energy_released_eV": {"HSE06": 1.19, "DD-r²SCAN": 1.43, "HISS": 1.26, "r²SCAN": 1.17}, "barrier_rests_on_an_extended_curve_in": "r²SCAN", "barrier_on_the_curves_eV": {"HSE06": 0.02, "HISS": 0.02, "r²SCAN": 0.03}, "Marcus's_barrier_eV": {"HSE06": 0.01, "DD-r²SCAN": 0.05, "HISS": 0.01, "r²SCAN": 0.02}, "emitted_light_eV": {"HSE06": 0.25, "DD-r²SCAN": 0.53, "HISS": 0.26, "r²SCAN": 0.31}, "its_width_at_0_K_eV": {"DD-r²SCAN": 0.42}, "absorbed_light_that_frees_the_carrier_eV": {"HSE06": 2.23, "DD-r²SCAN": 2.51, "HISS": 2.41}, "doubts_on_the_cross_section": "The coupling is that of one of several orbitals of nearly the same energy, so the carrier's own may differ.", "direct_multiphonon_cross_section_at_300_K_cm²": {"HSE06": 1.7e-15, "DD-r²SCAN": 1.9e-16, "HISS": 1.8e-15, "r²SCAN": 1.2e-15}, "its_range_among_the_hybrids_in_decades": 1.0, "in_HSE06": {"coupling_eV_per_u½Å": 0.0086, "coupling_taken_at": "Co_In(+1)", "Sommerfeld_factor_at_300_K": 1.0, "coefficient_at_300_K_cm³_per_s": 8.9e-09, "cross_section_cm²": {"150 K": 2.1e-15, "450 K": 1.5e-15}, "its_activation_energy_near_300_K_eV": -0.01}}, "agreement_between_methods": {"the_level_lies": {"in the gap's lower half": "HSE06, DD-r²SCAN and HISS", "in the gap's upper half": "r²SCAN"}, "the_lower_barrier_on_the_curves_is": {"neither, within 0.05 eV or both too high": "HSE06 and r²SCAN", "the hole's": "DD-r²SCAN and HISS"}, "the_electron's_capture_is": {"inverted": "HSE06, DD-r²SCAN and HISS", "not inverted": "r²SCAN"}, "the_hole's_capture_is": {"inverted": "HSE06, DD-r²SCAN, HISS and r²SCAN"}, "range_of_λ_among_the_hybrids_as_percent_of_its_mean": 8}, "atoms_in_HSE06": {"orbital_that_takes_the_carrier": "By Löwdin's projections at x = 0.5 and one k-point, which can make like atoms differ, it has 34% on Co1 (mostly d), 18% on O5 (mostly p) and 18% on O4 (mostly p), and 1% on the half of the atoms that is furthest from the defect.", "bonds_and_near_distances_that_change_most_Å_from_+1_to_0": ["O4–Co1 1.939 → 2.194", "O5–Co1 1.939 → 2.193", "In1–O5 2.274 → 2.162", "O4–In2 2.274 → 2.162", "In3–O4 2.221 → 2.110", "In4–O5 2.222 → 2.110"], "columns": "atom | place at x = 0, in Å from the defect's middle | move to x = 1, in Å | moments at x = 0 and 1, in μB | Bader charges likewise", "nearest_atoms": ["Co1 | 0.00 0.00 0.00 | 0.00 0.00 0.00 | 1.27 1.99 | 1.74 1.64", "O1 | 0.80 1.25 -1.24 | 0.04 0.04 0.01 | -0.04 -0.04 | -1.19 -1.24", "O2 | -0.80 -1.25 1.24 | -0.04 -0.04 -0.01 | -0.04 -0.04 | -1.19 -1.24", "O3 | -1.25 1.25 0.80 | -0.01 0.02 0.03 | -0.04 -0.03 | -1.19 -1.24", "O4 | -1.24 -0.80 -1.25 | -0.12 -0.16 -0.17 | -0.04 0.06 | -1.19 -1.29", "O5 | 1.24 0.80 1.25 | 0.12 0.16 0.17 | -0.04 0.06 | -1.19 -1.29", "O6 | 1.25 -1.25 -0.80 | 0.01 -0.02 -0.03 | -0.04 -0.03 | -1.19 -1.24", "In1 | 0.03 2.50 2.15 | 0.02 0.00 0.01 | 0.00 0.00 | 1.97 1.97", "In2 | -0.03 -2.50 -2.15 | -0.02 0.00 -0.01 | 0.00 0.00 | 1.97 1.97", "In3 | -2.87 0.03 -2.51 | -0.02 -0.04 -0.02 | 0.00 0.00 | 1.97 1.97", "In4 | 2.87 -0.03 2.52 | 0.01 0.04 0.02 | 0.00 0.00 | 1.97 1.97", "O7 | -4.04 -1.41 -1.34 | -0.10 -0.01 0.00 | 0.00 0.00 | -1.31 -1.32"]}, "curves_in_HSE06": {"columns": "x | Q in u½Å | the cell's energy in eV above its own minimum, of Co_In(+1) | of Co_In(0). Brackets mark a point that the curve leaves out, as one charge's electrons are changing their state there or before it, and a dash one that wasn't obtained.", "points": ["-1.33 | -3.04 | 2.661 | –", "-1.05 | -2.39 | 1.453 | –", "-0.74 | -1.69 | 0.641 | –", "-0.41 | -0.93 | 0.173 | (1.435)", "0.00 | 0.00 | 0.000 | 0.818", "0.25 | 0.57 | 0.056 | 0.460", "0.50 | 1.14 | 0.207 | 0.201", "0.75 | 1.71 | 0.434 | 0.048", "1.00 | 2.28 | 0.716 | 0.000", "1.42 | 3.24 | 1.273 | 0.125", "1.93 | 4.41 | (1.802) | 0.575", "2.49 | 5.69 | – | 1.373", "3.11 | 7.10 | – | 2.567"]}, "host_crystal": {"primitive_cell_Å": ["5.0785 5.0785 5.0785", "5.0785 -5.0785 -5.0785", "-5.0785 5.0785 -5.0785"], "supercell_matrix": [[-1, 1, 0], [-1, -1, -2], [-1, -2, -1]], "nearest_image_Å": 14.4, "means_over_directions_in_r²SCAN": {"optical_permittivity": 4.31, "static_permittivity": 10.5, "mean_longitudinal_optical_phonon_meV": 70}, "masses_of_one_band_and_valley_in_HSE06": {"electron": {"density_of_states": 0.22, "harmonic_mean": 0.22}, "hole": {"density_of_states": 5.0, "harmonic_mean": 4.4}}}, "notes_on_the_results": {"notes_with_values_in_HSE06_unless_they_name_another_method": ["At the other charge's structure Co_In(+1) has a lower electronic state than the one whose values are given: by 0.08 eV in DD-r²SCAN (net spin 3 μB).", "This Co_In(0) lies 0.31 eV above the lowest that was found at that charge, which has a net spin of 4 μB against this one's 2. The level between the two charges' lowest states is at 0.88 eV from the valence band's edge.", "At its own structure Co_In(0) has a lower electronic state than the one whose values are given: by 0.14 eV in HSE06 (net spin 4 μB), 0.34 eV in DD-r²SCAN (net spin 4 μB), 0.12 eV in HISS (net spin 4 μB) and 0.20 eV in r²SCAN (net spin 0 μB).", "At the other charge's structure Co_In(0) has a lower electronic state than the one whose values are given: by 0.54 eV in HSE06 (net spin 0 μB), 0.55 eV in DD-r²SCAN (net spin 0 μB), 0.51 eV in HISS (net spin 0 μB) and 0.75 eV in r²SCAN (net spin 0 μB).", "One carrier changes the net spin by only 1 μB, so no single capture joins the two charges' lowest states."]}, "run_times": ["HSE06 relaxation and search for lower electronic states in our DFT code, 4 runs (160 atoms): 53 to 115 s each on one H100.", "HSE06 in our DFT code: both charges' relaxations, the points of both curves, and the searches for lower electronic states (160 atoms): 532 s on one H100.", "HSE06 relaxation of the perfect supercell, and band edges in the primitive cell, in our DFT code (160 atoms): 18 s on one H200.", "HSE06 electron–phonon couplings with the band edges in our DFT code (160 atoms): 366 s on one H100.", "DD-r²SCAN in our DFT code: both charges' relaxations, the points of both curves, and the searches for lower electronic states (160 atoms): 833 s on one H100.", "DD-r²SCAN relaxation of the perfect supercell, and band edges in the primitive cell, in our DFT code (160 atoms): 17 s on one H100.", "HISS in our DFT code: both charges' relaxations, the points of both curves, and the searches for lower electronic states (160 atoms): 669 s on one H100.", "HISS relaxation of the perfect supercell, and band edges in the primitive cell, in our DFT code (160 atoms): 38 s on one H200.", "r²SCAN in our DFT code: both charges' relaxations, the points of both curves, and the searches for lower electronic states (160 atoms): 1,641 s on 32 vCPUs (AMD EPYC).", "r²SCAN relaxation of the perfect supercell, and band edges in the primitive cell, in our DFT code (160 atoms): 28 s on 32 vCPUs (AMD EPYC)."]}